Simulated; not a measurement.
{"formula": "Ca5LaTl6", "space_group": "Cmmm", "property": "orbital make-up of the electronic states", "method": {"name": "r²SCAN, with Löwdin's projections of the states", "program": "our DFT code", "known_error": "In our tests on 61 crystals, our DFT code and VASP agreed within 0.05 eV on a centre and 1 point on a share nine times in ten, but another choice of orbitals often changes a share by 10 to 60% of itself, and typically moves a centre by 0.1 eV, or by 0.3 for an early metal's d and 0.7 for a metal's p."}, "notes": ["Our DFT code projects the states on free atoms' orbitals, made orthogonal by Löwdin's method, and our own script averages over energy, so counts and shares are approximate.", "A shell's centre is the mean energy of the middle 80% of its filled states, over all its element's atoms, and its marks are the means around their 10% and 90% points. Its count includes its share of the bonds, so a formally empty shell has one too.", "Energies are from the Fermi level, and states are counted down to −12 eV, or −17 for La 5d, Tl 6s and Tl 6p. A shell may have gaps between its marks, so its centre is a mean and needn't be a level. Weight in a distant band can pull a mark far out, and the centre too.", "Densities of states are of both spins, and are converged to about 5%, except beside narrow peaks and in dips. Those at the Fermi level are averaged over about 0.1 eV, so beside a steep edge they take in its tail.", "The rest of the states lies in shells that aren't named, such as most elements' outer s, or in no orbital, as between the atoms. Most metals' empty p shells aren't projected on, so their neighbours' counts and shares take in part of that weight.", "The empty d shell of Ca is projected on for the shares, and not for the counts.", "The d shells of Ca and La are wide enough to take in part of the neighbours' states, so their weight in the filled states and at the Fermi level can be too high.", "The f shell of La is empty in the free atom, so its count is mixed in from other states, and its weight in the filled states and at the Fermi level depends much on the projection.", "These states are calculated without spin–orbit coupling, which would split Tl 6p."], "structure": {"cell": {"a": 5.491, "b": 16.494, "c": 7.738}, "sites": [["Ca", "2a", 0, 0, 0], ["Ca", "4i", 0, 0.3343, 0], ["Ca", "4j", 0, 0.3299, 0.5], ["La", "2d", 0, 0, 0.5], ["Tl", "4l", 0, 0.5, 0.2431], ["Tl", "8n", 0, 0.1679, 0.2423]], "relaxed_in": "r²SCAN", "starting_structure": "a calculated one from the Alexandria database"}, "values": {"filled_shells": {"La 5d": {"electrons_per_atom": 2.2, "centre_eV": -2.1, "lower_mark_eV": -6.9, "upper_mark_eV": -0.3}, "La 4f": {"electrons_per_atom": 0.1, "centre_eV": -1.06, "lower_mark_eV": -4.9, "upper_mark_eV": -0.1}, "Tl 6s": {"electrons_per_atom": 1.6, "centre_eV": -6.65, "lower_mark_eV": -7.8, "upper_mark_eV": -3.9}, "Tl 6p": {"electrons_per_atom": 2.5, "centre_eV": -1.51, "lower_mark_eV": -4.4, "upper_mark_eV": -0.4}}, "states_at_the_fermi_level_per_eV_per_atom": 0.5, "mean_states_per_eV_per_atom_in_ranges_from_the_fermi_level": {"−1.5 to 0 eV": 0.59, "−0.3 to 0 eV": 0.48, "0 to 0.3 eV": 0.49, "0 to 1.5 eV": 0.63}, "shares_at_the_fermi_level_percent": {"Tl 6p": 50, "Ca 3d": 25, "La 5d": 14, "Tl 6s": 5, "La 4f": 2, "the rest": 5}, "states_at_the_fermi_level_per_eV_per_atom_of_its_element": {"Ca 3d": 0.3, "La 5d": 0.83, "La 4f": 0.12, "Tl 6s": 0.046, "Tl 6p": 0.5}}, "ground_state": {"method": "r²SCAN", "program": "our DFT code", "energy_above_hull_meV_per_atom": 0, "magnetic_order": "none"}, "notes_on_the_results": {"notes": ["Within 1.5 eV of the Fermi level the density of states, per eV and atom and averaged over about 0.1 eV, is highest (1.51) at the upper end of that range. Within 1.5 eV of the Fermi level it is lowest (0.46) at +0.30 eV."]}, "run_times": {"this_property": ["Our DFT code, r²SCAN single point with density of states, 2 runs (12 atoms, 245 k-points, 1,521-point k-mesh for the density of states): 73 to 93 s each on 16 vCPUs (Intel Xeon).", "Of these, the runs added for the analysis of the shells (methods run: r²SCAN) used 19 vCPU-minutes.", "Of these, the runs added for the analysis of the Fermi level (methods run: r²SCAN) used 25 vCPU-minutes.", "A calculation may also rest on runs that weren't added for it."]}}